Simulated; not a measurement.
{"formula": "La8GaAl7O24", "space_group": "Pm-3m", "property": "band gap", "method": {"name": "HSE06, without phonons or spin–orbit coupling, but for the values that name the coupling", "program": "dft", "known_error": "In our tests on crystals other than halides to which it gave 4 to 6 eV, HSE06 missed 14 measured band gaps by 0.4 eV on average, nearly always too narrow, and 28 edges of absorption by as much, either way."}, "notes": ["Whether the gap is direct is left open, since the calculated cell is nearly 8 copies of a smaller one, whose bands it folds together."], "values": {"band_gap_eV": 4.84, "gap_type": null, "least_direct_gap_eV": null, "band_gap_with_spin_orbit_eV": 4.83}, "structure": {"cell": {"a": 7.597}, "sites": [["La", "8g", 0.2506, 0.2506, 0.2506], ["Ga", "1a", 0, 0, 0], ["Al", "1b", 0.5, 0.5, 0.5], ["Al", "3c", 0, 0.5, 0.5], ["Al", "3d", 0.5, 0, 0], ["O", "6e", 0.2553, 0, 0], ["O", "6f", 0.2504, 0.5, 0.5], ["O", "12h", 0.2507, 0.5, 0]], "relaxed_in": "r²SCAN", "starting_structure": "a calculated one from the Materials Project"}, "ground_state": {"method": "r²SCAN", "program": "dft", "energy_above_hull_meV_per_atom": 8, "band_gap_eV": 4.0, "magnetic_order": "none"}, "notes_on_the_results": {"notes": ["The gap with spin–orbit coupling is HSE06's, less the 0.01 eV that the coupling takes from the gap in r²SCAN on this structure."]}, "run_times": {"this_property": ["HSE06 single point with band energies (40 atoms, 3×3×3 k-mesh, bands at 3 k-points): 52 s on 16 vCPUs (AMD EPYC).", "r²SCAN+SOC single point with band energies (40 atoms, 3×3×3 k-mesh, with a search for the band edges over many further k-points): 24 s on 16 vCPUs (AMD EPYC).", "Together these used 20 vCPU-minutes.", "Of these, the runs added for a study of the band edges with spin–orbit coupling (methods run: r²SCAN+SOC) used 6.4 vCPU-minutes.", "A calculation may also rest on runs that weren't added for it."]}}